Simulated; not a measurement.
{"formula": "FeTi2O2(PO4)2", "space_group": "P2_1/c", "property": "band gap", "method": {"name": "HSE06, without phonons or spin–orbit coupling", "program": "dft", "known_error": "In our tests on 44 magnetic insulators of 3d metals, HSE06 missed the measured gap, mostly an edge of absorption, by 0.7 eV on average, and was usually too wide."}, "notes": ["The least direct gap is taken within one spin.", "Excitations within a partly filled d shell can absorb light far below this gap.", "Coordinates of k are in the reciprocal axes of the conventional cell.", "The remaining notes are on the crystal's structure and ground state.", "r²SCAN+U can choose the wrong magnetic order, or give one to a crystal that really has none."], "caution": "The crystal's structure or ground state is in some doubt; see the notes after the results.", "structure": {"cell": {"a": 7.379, "b": 7.393, "c": 7.354, "beta": 119.22}, "sites": [["Fe", "2a", 0, 0, 0], ["Ti", "4e", 0.2668, 0.2239, 0.7911], ["P", "4e", 0.2475, 0.623, 0.9981], ["O", "4e", 0.0583, 0.7495, 0.9068], ["O", "4e", 0.2277, 0.0036, 0.3226], ["O", "4e", 0.2348, 0.1629, 1.0031], ["O", "4e", 0.2562, 0.5106, 0.1769], ["O", "4e", 0.441, 0.7409, 0.0778]], "relaxed_in": "r²SCAN+U (U = 2.5 eV on Fe and 1.4 eV on Ti)", "starting_structure": "a calculated one from the Materials Project"}, "values": {"band_gap_eV": 2.63, "gap_type": "between opposite spins", "valence_top_at": "zone-boundary point k = (0.5, 0, 0)", "conduction_bottom_at": "Γ", "least_direct_gap_eV": 2.67, "least_direct_gap_at": "Γ", "sizes_of_the_largest_moments_within_atomic_spheres_μB": {"Fe": 3.5}}, "ground_state": {"method": "r²SCAN+U", "program": "dft", "energy_above_hull_meV_per_atom": 0, "band_gap_eV": 1.99, "magnetic_order": "ferromagnetic", "kind_of_order_is_decided_in_this_method": false}, "notes_on_the_results": {"notes": ["The valence top is in the minority spin, and the conduction bottom in the other.", "The remaining notes are on the crystal's structure and ground state.", "The magnetic order is undecided, since the lowest states are too close to rank with confidence."]}, "run_times": {"this_property": ["HSE06 single point with band energies (30 atoms, 3×3×3 k-mesh, bands at 2 k-points, spin-polarised): 1.7 min on 16 vCPUs (AMD EPYC)."]}}